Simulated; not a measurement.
{"property": "core-level binding energies and their shifts (XPS)", "surface": "bare Si(100), with buckled dimers (p(2×2))", "species": "GaEt3 (triethylgallium), adsorbed whole. Its Ga is bonded to 1 Si of the surface.", "structure_from": "r²SCAN+rVV10 in our DFT code relaxed it, after a search with a learned potential. It's the lowest structure found in which the adsorbate stays whole, but the search also met a lower product of a reaction. In that functional it lies at -1.38 eV from the clean slab and the free adsorbate.", "series": ["Core levels after adsorption of compounds of Ga on bare Si(100), with buckled dimers (p(2×2)), changing the ligands", "Core levels after adsorption of GaEt3 on the bare (100) faces of group IV, changing the crystal", "Core levels after adsorption of GaEt3 on Si(100), changing how the surface is ended"], "slab": "The slab was cut from the bulk crystal, with 7 atomic layers and an H-capped back. The lowest 2 layers and their H are held. Here its cell has 56 Si, 31 H, Ga and 6 C in all, on 1.18 nm², which makes 0.85 of the added species per nm². The p(2×2) buckling stands in for the real face's closely related c(4×2).", "definition": "A binding energy is the energy that takes one electron out of that atom's core shell, with the other electrons relaxed and the nuclei held, as in the main line of an X-ray photoelectron spectrum (XPS). It counts from the clean face's vacuum level, with the substrate's own lines held where they are on the clean face, as spectra are aligned in practice. A measured spectrum counts from the sample's Fermi level, and so lies several eV lower, so it's the distances between the lines here, the substrate's included, that compare with one. A shift is this line less the other, so that a positive one is a higher binding energy. Its initial-state part is the change in the depth of the shell's Kohn–Sham level without a hole, and its final-state part is the rest, which is negative where the hole is better screened. Satellites, multiplets and vibrations are left out.", "method": "Plane-wave PAW DFT in VASP 6.6.1, in r²SCAN, HSE06 and PBEsol, all on that one structure, with a cutoff of 450 eV, real-space projectors, Gaussian smearing of 0.05 eV, a shifted 2×2 mesh, and the Coulomb kernel cut off across the vacuum. The PAW files are Si_GW, H, Ga_d and C. Each energy is the difference of two self-consistent total energies, with and without the hole (ΔSCF). The hole is spherical and has no spin, and the rest of the core is frozen. The runs have no spin. The electron leaves the slab. Our own classical correction turns the thin slab, with a hole in every cell, into a thick solid with one hole. It treats the hole as a charge in a layered dielectric (after Komsa and Pasquarello, Phys. Rev. Lett. 110, 095505, 2013), whose permittivity is the slab's own answer to a field in r²SCAN. With a hole the bands' fillings are held, with few or no empty bands, so VASP's warnings of too few bands and of their order are expected. The energy is minimised until a step gains under 3 meV, or for at most 16 steps (twice, if those still gain over 30), in PBEsol from the ground state's orbitals, and then in each other functional from the last one's. That aims at the state which grows out of the ground state, though where the hole pulls an empty level down, electrons can drift into it. HSE06 took one point of that mesh, plus r²SCAN's change from there to the whole mesh. Charges are Bader's, from critic2, and count the hole's own. They're only a rough guide to a shift, since a hole makes its atom's basin swell, and the border between two atoms of one element moves easily. So a species' gain of Bader electrons overstates what the hole draws from the slab, most of all where its atom is bonded to the surface. A bond here is a distance within about 0.4 Å of the sum of two covalent radii.", "scale": "The calculation gives only differences, so each functional is made to match one measured line of each element, which no shift depends on: Ga 2p3/2 at 1116.4 eV from the Fermi level in gallium (as given by the X-Ray Data Booklet), with HSE06 made to match r²SCAN on GaMe3 gas instead; C 1s at 290.84 eV in CH4 gas (as given by Wang and Chong, 2025); Si 2p3/2 at 107.1 eV in SiH4 gas (our estimate from the 107.3 eV that Ozaki et al., 2016 give for Si 2p, which we take for the doublet's centre). ", "known_errors": "Our lab check was on bare and ended faces of Si, Ge, diamond and SiC, small organic molecules on Si and Ge, and bare III–V faces. r²SCAN missed 31 measured shifts between two lines of one element in one sample by 0.12 eV on average, or 25% of their mean size (HSE06 by 0.12 eV and PBEsol by 0.14 eV), and by 0.6 at most, and had the right sign in 24 of the 25 of 0.2 eV or more. It missed 6 distances between lines of unlike elements by 0.17 eV on average, or 0.06% (HSE06 by 0.16 eV and PBEsol by 0.24 eV), and by 0.3 at most. In a change of those from one species or surface to another it missed by 0.23 eV, or 25% of the changes' mean size. That met our own marks. It had no case like this one, with such a species on this sort of substrate, so these values' errors may be larger. The scale of Ga is set in a metallic crystal, and carries over to other materials less well. On such scales r²SCAN's binding energies of gases were off from measurements by -0.1 to +0.1 eV for Sn, -1.2 to -0.3 eV for Ti, -1.1 to -0.3 eV for Cr, +0.3 to +0.4 eV for Fe and +0.2 to +0.9 eV for Co (at most 0.3%), and no other element was tested. A distance between such a line and another element's has that error too, and shifts between like compounds should be surer. On the molecules by which we chose the PAW files, r²SCAN's shifts differed on average from those of all-electron PySCF, whose whole core relaxes, by 0.04 eV for Ga (2%; 4 molecules; 0.29 eV in the final-state part alone), 0.05 eV for C (1%; 10 molecules; 0.03 eV in the final-state part alone) and 0.18 eV for Si (7%; 6 molecules; 0.11 eV in the final-state part alone). In tests on a few insulators and semiconductors, a line moved by 0.03 eV on average and 0.16 at most with the holes twice as far apart, at the same coverage (21 holes, in PBEsol); by 0.03 eV on average and 0.10 at most with a thicker slab (9 holes, in PBEsol); by 0.01 eV on average and 0.08 at most with a finer k-mesh (15 holes, in PBEsol); by 0.03 eV on average and 0.13 at most with a cutoff of 600 eV and exact projectors (9 holes, in r²SCAN). No shift of a surface species from a free molecule was checked against measurements, and such a one also has the error of the face's vacuum level. The lines are for this coverage, and include the field of the species in the other cells. In three PBEsol tests outside metals, a quarter of the coverage moved a line by 0.14 to 0.37 eV, or 14 to 27% of the species' change to the vacuum level. A line also depends on its structure: bonds 0.02 Å shorter moved one molecule's Hf 4f by 0.22 eV.", "substrate": {"about": "Its own lines are of a hole on one atom near the clean slab's middle, which is only 4 Å under its outermost atoms, moved by their initial-state shifts to the mean of that element's atoms there.", "binding_energy_eV": {"Si 2p3/2": {"r²SCAN": 104.24, "HSE06": 104.29, "PBEsol": 104.34}}, "standard_deviation_of_those_atoms'_levels_in_r²SCAN_eV": {"Si": 0.17}, "electronic_permittivity_in_the_slab's_middle_in_r²SCAN": 12.8, "change_of_the_vacuum_level_from_the_clean_face's_in_r²SCAN_eV": -0.24}, "lines": [{"line": "Ga 2p3/2", "atom": "Ga1", "which_is": "Ga in GaEt3, bonded to 3 C, and to Si of the surface", "atoms_like_it_with_itself": 1, "bond_lengths_ang": {"C": [2.0, 2.01, 2.04], "surface Si": [2.51]}, "height_over_the_clean_face's_outermost_heavy_atom_ang": 2.2, "binding_energy_eV": {"r²SCAN": 1120.44, "HSE06": 1120.36, "PBEsol": 1120.36}, "shifts": [{"from": "free GaEt3's Ga bonded to 3 C", "eV": {"r²SCAN": -2.32, "HSE06": -2.41, "PBEsol": -2.3}, "initial-state_part_in_r²SCAN_eV": -0.07, "final-state_part_in_r²SCAN_eV": -2.25}], "in_r²SCAN": {"bader_charge_without_and_with_the_hole_e": [1.08, 1.21], "species'_gain_of_bader_electrons_with_the_hole": 0.46, "correction_for_the_hole's_images_already_included_eV": 2.75}}, {"line": "C 1s", "atom": "C2", "which_is": "C in GaEt3, bonded to 2 H, C and Ga", "atoms_like_it_with_itself": 2, "bond_lengths_ang": {"H": [1.09, 1.1], "C": [1.53], "Ga": [2.0]}, "height_over_the_clean_face's_outermost_heavy_atom_ang": 2.9, "binding_energy_eV": {"r²SCAN": 288.07, "HSE06": 288.02, "PBEsol": 288.17}, "shifts": [{"from": "free GaEt3's C bonded to 2 H, C and Ga", "eV": {"r²SCAN": -1.42, "HSE06": -1.5, "PBEsol": -1.44}, "initial-state_part_in_r²SCAN_eV": 0.2, "final-state_part_in_r²SCAN_eV": -1.62}], "in_r²SCAN": {"bader_charge_without_and_with_the_hole_e": [-0.3, -1.13], "species'_gain_of_bader_electrons_with_the_hole": 0.25, "range_of_the_like_atoms'_initial-state_shifts_from_this_one_eV": [0.0, 0.23], "correction_for_the_hole's_images_already_included_eV": 2.97}}, {"line": "C 1s", "atom": "C3", "which_is": "C in GaEt3, bonded to 2 H, C and Ga", "atoms_like_it_with_itself": 1, "bond_lengths_ang": {"H": [1.1, 1.13], "C": [1.52], "Ga": [2.04]}, "height_over_the_clean_face's_outermost_heavy_atom_ang": 2.0, "binding_energy_eV": {"r²SCAN": 288.11, "HSE06": 288.12, "PBEsol": 288.19}, "shifts": [{"from": "free GaEt3's C bonded to 2 H, C and Ga", "eV": {"r²SCAN": -1.37, "HSE06": -1.4, "PBEsol": -1.41}, "initial-state_part_in_r²SCAN_eV": 0.92, "final-state_part_in_r²SCAN_eV": -2.29}], "in_r²SCAN": {"bader_charge_without_and_with_the_hole_e": [-0.29, -1.11], "species'_gain_of_bader_electrons_with_the_hole": 0.29, "correction_for_the_hole's_images_already_included_eV": 2.72}}, {"line": "C 1s", "atom": "C4", "which_is": "C in GaEt3, bonded to 3 H and C", "atoms_like_it_with_itself": 2, "bond_lengths_ang": {"H": [1.1, 1.1, 1.1], "C": [1.53]}, "height_over_the_clean_face's_outermost_heavy_atom_ang": 1.9, "binding_energy_eV": {"r²SCAN": 288.94, "HSE06": 288.9, "PBEsol": 288.9}, "shifts": [{"from": "free GaEt3's C bonded to 3 H and C", "eV": {"r²SCAN": -1.38, "HSE06": -1.44, "PBEsol": -1.45}, "initial-state_part_in_r²SCAN_eV": 0.42, "final-state_part_in_r²SCAN_eV": -1.8}], "in_r²SCAN": {"bader_charge_without_and_with_the_hole_e": [0.01, -1.11], "species'_gain_of_bader_electrons_with_the_hole": 0.14, "range_of_the_like_atoms'_initial-state_shifts_from_this_one_eV": [0.0, 0.2], "correction_for_the_hole's_images_already_included_eV": 2.79}}, {"line": "C 1s", "atom": "C5", "which_is": "C in GaEt3, bonded to 3 H and C", "atoms_like_it_with_itself": 1, "bond_lengths_ang": {"H": [1.09, 1.1, 1.13], "C": [1.51]}, "height_over_the_clean_face's_outermost_heavy_atom_ang": 2.3, "binding_energy_eV": {"r²SCAN": 289.28, "HSE06": 289.3, "PBEsol": 289.22}, "shifts": [{"from": "free GaEt3's C bonded to 3 H and C", "eV": {"r²SCAN": -1.04, "HSE06": -1.03, "PBEsol": -1.12}, "initial-state_part_in_r²SCAN_eV": 1.28, "final-state_part_in_r²SCAN_eV": -2.32}], "in_r²SCAN": {"bader_charge_without_and_with_the_hole_e": [0.03, -1.07], "species'_gain_of_bader_electrons_with_the_hole": 0.23, "correction_for_the_hole's_images_already_included_eV": 2.77}}, {"line": "Si 2p3/2", "atom": "Si6", "which_is": "surface Si bonded to 3 Si, and to Ga of the species", "atoms_like_it_with_itself": 1, "bond_lengths_ang": {"Si": [2.36, 2.36, 2.36], "species Ga": [2.51]}, "height_over_the_clean_face's_outermost_heavy_atom_ang": -0.2, "binding_energy_eV": {"r²SCAN": 103.87, "HSE06": 103.93, "PBEsol": 104.03}, "shifts": [{"from": "the substrate's own line", "eV": {"r²SCAN": -0.37, "HSE06": -0.36, "PBEsol": -0.31}, "initial-state_part_in_r²SCAN_eV": -0.39, "final-state_part_in_r²SCAN_eV": 0.02}], "in_r²SCAN": {"bader_charge_without_and_with_the_hole_e": [0.23, -1.2], "correction_for_the_hole's_images_already_included_eV": 2.46}}], "agreement_of_the_functionals": {"shifts_whose_sign_they_agree_on": 6, "shifts_whose_sign_they_disagree_on": 0, "their_mean_span": "0.07 eV, or 6% of the shifts' mean size"}, "clean_face's_top_atoms'_binding_energies_in_r²SCAN_eV": ["Si bonded to 3 Si, 0.0 Å deep: 103.74", "Si bonded to 4 Si, 1.5 Å deep: 104.27", "Si bonded to 3 Si, 0.7 Å deep: 104.46"], "structure": {"about": "In Å, with z along the outward normal. The atoms with lines are numbered, and the rest of the species and the slab's nearest atoms follow.", "cell_ang": [[10.872, 0.0, 0.0], [0.0, 10.872, 0.0], [0.0, 0.0, 24.0]], "atoms": ["Ga1 0.00 0.00 0.00", "C2 1.83 -0.47 0.66", "C3 -1.17 -1.65 -0.20", "C4 2.77 -1.07 -0.38", "C5 -1.96 2.33 0.01", "Si6 0.23 0.68 -2.40", "C -0.95 1.57 0.84", "H -2.38 3.22 0.49", "H -1.47 2.77 -0.91", "H -2.79 1.70 -0.32", "H -1.47 1.14 1.70", "H -0.19 2.26 1.23", "C -0.40 -2.93 -0.49", "H 0.32 -3.13 0.31", "H -1.03 -3.82 -0.58", "H 0.18 -2.84 -1.42", "H -1.86 -1.40 -1.07", "H -1.86 -1.78 0.63", "H 2.36 -1.99 -0.80", "H 2.93 -0.38 -1.21", "H 3.76 -1.31 0.04", "H 2.27 0.45 1.08", "H 1.71 -1.16 1.51", "Si -2.69 -1.75 -2.81", "Si -1.39 2.33 -2.88", "Si -0.70 -0.99 -3.79", "Si 1.96 1.61 -3.72", "Si -4.33 -0.13 -2.22", "Si -6.74 -3.15 -2.95", "Si 1.18 5.21 -2.26", "Si -8.79 -3.97 -3.69", "Si -5.93 -1.10 -3.70", "Si -0.49 4.33 -3.69", "Si -3.39 1.46 -3.72"]}, "run_times": ["the ground state of a slab in VASP, in PBEsol and then r²SCAN, with its answer to a field (94 atoms): 538 s on 16 vCPUs (AMD EPYC).", "the ground state of a slab in VASP, in PBEsol and then r²SCAN and then HSE06 (94 atoms): 500 s on 16 vCPUs (AMD EPYC).", "a core hole of a slab in VASP, in PBEsol and then r²SCAN, 6 runs (94 atoms): 261 to 361 s each on 16 vCPUs (AMD EPYC).", "a core hole of a slab in VASP, in PBEsol and then r²SCAN and then HSE06, 6 runs (94 atoms): 274 to 795 s each on 16 vCPUs (AMD EPYC, Intel Xeon)."]}